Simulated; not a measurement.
{"formula": "FeGeS", "space_group": "P2_1/c", "property": "infrared spectrum", "method": {"name": "r²SCAN, from the harmonic vibrations at Γ and the Born charges", "program": "dft", "known_error": "In our tests of r²SCAN on 200 measured infrared and Raman lines of 41 crystals, half of the frequencies were within 1.6% and nine in ten within 7%, soft ones worst, but no intensity was compared with a measurement."}, "notes": ["By symmetry, the optical modes are 9Ag + 9Bg, seen in Raman spectra alone; and 8Au + 7Bu, seen in infrared spectra alone.", "Only a few kinds of bond are examined in naming a mode's motion, so it may also stretch others.", "The lines are at their harmonic, transverse frequencies. Stability away from Γ wasn't calculated. Intensities are areas, averaged over directions and for a mole of the formula as it's written. A relative one has the largest as 100, and is null where symmetry forbids the line. Brackets give the direction of the field that is absorbed. Only the main shares of the kinetic energy are given."], "values": {"infrared_active_lines": 15, "strongest_line_cm-1": 223, "its_intensity_km_per_mol": 620, "total_intensity_km_per_mol": 2294, "highest_polar_longitudinal_frequency_cm-1": 427, "lines": [{"frequency_cm-1": 120, "symmetry": "Ag", "relative_intensity": null, "raman_active": true, "kinetic_energy": "Ge 72%, Fe 15%"}, {"frequency_cm-1": 123, "symmetry": "Bg", "relative_intensity": null, "raman_active": true, "kinetic_energy": "Ge 67%, Fe 17%, S 16%"}, {"frequency_cm-1": 148, "symmetry": "Au (∥ b)", "relative_intensity": 0, "raman_active": false, "kinetic_energy": "Ge 86%"}, {"frequency_cm-1": 160, "symmetry": "Ag", "relative_intensity": null, "raman_active": true, "kinetic_energy": "Ge 93%"}, {"frequency_cm-1": 162, "symmetry": "Bg", "relative_intensity": null, "raman_active": true, "kinetic_energy": "Ge 94%"}, {"frequency_cm-1": 172, "symmetry": "Au (∥ b)", "relative_intensity": 9, "raman_active": false, "kinetic_energy": "Ge 84%"}, {"frequency_cm-1": 182, "symmetry": "Bu (⊥ b)", "relative_intensity": 16, "raman_active": false, "kinetic_energy": "Ge 84%"}, {"frequency_cm-1": 184, "symmetry": "Ag", "relative_intensity": null, "raman_active": true, "kinetic_energy": "Ge 42%, Fe 39%, S 18%"}, {"frequency_cm-1": 190, "symmetry": "Bg", "relative_intensity": null, "raman_active": true, "kinetic_energy": "Fe 43%, Ge 36%, S 21%"}, {"frequency_cm-1": 217, "symmetry": "Ag", "relative_intensity": null, "raman_active": true, "kinetic_energy": "Ge 54%, Fe 30%, S 16%"}, {"frequency_cm-1": 223, "symmetry": "Bu (⊥ b)", "relative_intensity": 100, "raman_active": false, "kinetic_energy": "Ge 52%, Fe 44%", "motion": "stretches Fe–Ge"}, {"frequency_cm-1": 233, "symmetry": "Bg", "relative_intensity": null, "raman_active": true, "kinetic_energy": "Ge 53%, Fe 37%"}, {"frequency_cm-1": 234, "symmetry": "Au (∥ b)", "relative_intensity": 1, "raman_active": false, "kinetic_energy": "Fe 87%", "motion": "stretches Fe–Ge"}, {"frequency_cm-1": 252, "symmetry": "Au (∥ b)", "relative_intensity": 5, "raman_active": false, "kinetic_energy": "Fe 81%", "motion": "stretches Fe–Ge"}, {"frequency_cm-1": 261, "symmetry": "Bu (⊥ b)", "relative_intensity": 34, "raman_active": false, "kinetic_energy": "Fe 52%, Ge 37%", "motion": "stretches Fe–Ge"}, {"frequency_cm-1": 280, "symmetry": "Au (∥ b)", "relative_intensity": 20, "raman_active": false, "kinetic_energy": "Ge 52%, Fe 25%, S 23%", "motion": "stretches Fe–Ge"}, {"frequency_cm-1": 282, "symmetry": "Bu (⊥ b)", "relative_intensity": 14, "raman_active": false, "kinetic_energy": "Fe 66%, Ge 28%", "motion": "stretches Fe–Ge"}, {"frequency_cm-1": 292, "symmetry": "Ag", "relative_intensity": null, "raman_active": true, "kinetic_energy": "Fe 52%, Ge 29%, S 19%", "motion": "stretches Fe–Ge"}, {"frequency_cm-1": 301, "symmetry": "Bg", "relative_intensity": null, "raman_active": true, "kinetic_energy": "Fe 81%, Ge 18%", "motion": "stretches Fe–Ge"}, {"frequency_cm-1": 313, "symmetry": "Ag", "relative_intensity": null, "raman_active": true, "kinetic_energy": "Fe 51%, S 48%", "motion": "stretches Fe–S"}, {"frequency_cm-1": 323, "symmetry": "Bg", "relative_intensity": null, "raman_active": true, "kinetic_energy": "Fe 72%, Ge 18%", "motion": "stretches Fe–Ge"}, {"frequency_cm-1": 327, "symmetry": "Ag", "relative_intensity": null, "raman_active": true, "kinetic_energy": "Fe 52%, S 42%"}, {"frequency_cm-1": 330, "symmetry": "Au (∥ b)", "relative_intensity": 0, "raman_active": false, "kinetic_energy": "S 86%", "motion": "stretches Fe–S"}, {"frequency_cm-1": 339, "symmetry": "Bu (⊥ b)", "relative_intensity": 39, "raman_active": false, "kinetic_energy": "S 82%", "motion": "stretches Fe–S"}, {"frequency_cm-1": 341, "symmetry": "Ag", "relative_intensity": null, "raman_active": true, "kinetic_energy": "S 59%, Fe 38%", "motion": "stretches Fe–S"}, {"frequency_cm-1": 344, "symmetry": "Bg", "relative_intensity": null, "raman_active": true, "kinetic_energy": "S 63%, Fe 33%", "motion": "stretches Fe–S"}, {"frequency_cm-1": 351, "symmetry": "Bu (⊥ b)", "relative_intensity": 21, "raman_active": false, "kinetic_energy": "S 86%"}, {"frequency_cm-1": 352, "symmetry": "Au (∥ b)", "relative_intensity": 33, "raman_active": false, "kinetic_energy": "S 68%, Fe 27%"}, {"frequency_cm-1": 368, "symmetry": "Bg", "relative_intensity": null, "raman_active": true, "kinetic_energy": "S 85%"}, {"frequency_cm-1": 384, "symmetry": "Ag", "relative_intensity": null, "raman_active": true, "kinetic_energy": "S 80%, Fe 20%", "motion": "stretches Fe–S"}, {"frequency_cm-1": 395, "symmetry": "Au (∥ b)", "relative_intensity": 22, "raman_active": false, "kinetic_energy": "S 72%, Fe 27%", "motion": "stretches Fe–S"}, {"frequency_cm-1": 396, "symmetry": "Bu (⊥ b)", "relative_intensity": 56, "raman_active": false, "kinetic_energy": "S 70%, Fe 29%", "motion": "stretches Fe–S"}, {"frequency_cm-1": 419, "symmetry": "Bg", "relative_intensity": null, "raman_active": true, "kinetic_energy": "S 89%", "motion": "stretches Fe–S"}]}, "structure": {"cell": {"a": 5.644, "b": 5.826, "c": 5.816, "beta": 118.6}, "sites": [["Fe", "4e", 0.2299, 0.0118, 0.4905], ["Ge", "4e", 0.3398, 0.6491, 0.6786], ["S", "4e", 0.1583, 0.1249, 0.8181]], "relaxed_in": "r²SCAN", "starting_structure": "a calculated one from the Alexandria database"}, "ground_state": {"method": "r²SCAN", "program": "dft", "energy_above_hull_meV_per_atom": 185, "magnetic_order": "none"}, "notes_on_the_results": {"notes": ["The Born charges, as means over directions and each element's atoms, are −5.26 for Fe, 3.53 for Ge and 1.73 for S. A line's dipole needn't follow from the mean Born charges, since their principal values run from −6.13 to −3.99 for Fe and from 1.18 to 2.18 for S.", "The remaining notes are on the crystal's structure and ground state.", "At its size, the gap in r²SCAN is typically 20 to 40% too narrow, by our tests, and can be under half the real one."]}, "run_times": {"this_property": ["r²SCAN DFPT Γ-point phonons, permittivity and Born charges with their ground state (12 atoms, 240 k-points, further k-points of its own for the field's response): 3.1 min on 16 vCPUs (Intel Xeon)."]}}